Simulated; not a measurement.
{"formula": "Cu5Au7Sn", "space_group": "Imm2", "property": "band gap", "method": {"name": "HSE06, without phonons or spin–orbit coupling", "program": "dft", "known_error": "In our tests HSE06 closed several narrow gaps, of up to 0.3 eV, and an optical one of 0.75 eV. A zero can also be false where the real crystal has a lower symmetry."}, "values": {"band_gap_eV": 0.0, "band_gap_with_spin_orbit_eV": null}, "structure": {"cell": {"a": 5.287, "b": 8.804, "c": 9.02}, "sites": [["Cu", "2a", 0, 0, 0], ["Cu", "8e", 0.2507, 0.2427, 0.0103], ["Au", "2a", 0, 0, 0.521], ["Au", "2b", 0, 0.5, 0.611], ["Au", "2b", 0, 0.5, 0.9409], ["Au", "4d", 0, 0.1666, 0.2531], ["Au", "4d", 0, 0.1956, 0.766], ["Sn", "2b", 0, 0.5, 0.2898]], "relaxed_in": "r²SCAN", "starting_structure": "a calculated one from the Alexandria database"}, "ground_state": {"method": "r²SCAN", "program": "dft", "energy_above_hull_meV_per_atom": 71, "band_gap_eV": 0.0, "band_gap_with_spin_orbit_eV": 0.0, "magnetic_order": "none"}, "notes_on_the_results": {"notes": ["HSE06 with spin–orbit coupling wasn't run, since so plain a metal would have no gap with it either."]}, "run_times": {"this_property": ["HSE06 single point with band energies (13 atoms, 75 k-points, bands at 8 k-points): 91 s on 16 vCPUs (Intel Xeon)."]}}